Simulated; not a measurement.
{"material": "amorphous Si₆₅H₂₅O₁₀ at 1.950 g/cm³", "family": "covalent amorphous films", "design": {"base": "Si", "second": "O", "second_percent": 10, "third": "H", "third_percent": 25, "fourth": null, "fourth_percent": 0, "packing": 87}, "nominal_atomic_percent": {"H": 25.0, "O": 10.0, "Si": 65.0}, "method": "Learned potentials (NEPs) cooled 6 melts of about 120 atoms (starting temperature 2400 to 2800 K) at 5.3 to 24 K/ps, at the design's density. Of several coolings of each, the amorphous one of lowest energy was annealed by the learned potential PET-MAD. The amorphous ones were 6 from NEP89. r²SCAN+rVV10 then relaxed each glass's atoms at 0 K. Springs hindered gas molecules from forming while it was hot, and O from bonding to C or H. The density is an input. So fast a quench leaves far more dangling bonds than a real film has, and the composition may really crystallise or unmix. VASP then calculated the cells in r²SCAN+rVV10 at one k-point, without spin. A cell counts as relaxed if no force is over 0.15 eV/Å. A learned potential proposes how the ions follow a strain or a field, and directions in which it slides are pinned. That can leave one cell's modulus a fifth too high. The moduli are Voigt's averages, an upper bound. Neighbours are counted within 0.4 Å of the sum of their covalent radii but not across four-membered rings, and their means are over the atoms other than hydrogen. The mean bond length averages each kind of bond's median, and leaves out bonds to hydrogen. The formation energy is from the elements' crystals and molecules, whose runs had their own cutoff and k-meshes, with no correction. The electrons' responses are plain r²SCAN's. The spectrum is of independent electrons on a finer mesh, with the empty bands raised by HSE06's shift. The index is at 633 nm, from ε∞ in a finite field, with that spectrum's dispersion. A defect's absorption can pull a cell's index below √ε∞.", "check_against_measurements": {"summary": "Against measurements on deposited films, at their measured densities, this method's mean error, and its root-mean-square error in a change, were: Young's modulus 15% high and 31% (9 cases, and 4 with no value); index 31% high and 76% (10 cases, and 7 with no value); dielectric constant κ 4% low and 23% (13 cases, and 1 with no value). Over amorphous materials of all sorts, they were 1% high and 2% for 50 bond lengths, and 1% high and 13% for 53 coordination numbers. The index did no better than predicting no change. No formation energy or thermal conductivity was compared.", "properties": {"Young's modulus": {"bar": "missed, with an error in a change of 31%, against a bar of 22% and 143% for predicting no change", "least_change_taken_as_resolved": "37%"}, "dielectric constant κ": {"bar": "missed, with an error in a change of 23%, against a bar of 15% and 40% for predicting no change", "least_change_taken_as_resolved": "27%"}, "mean bond length": {"bar": "missed, with an error in a change of 2.7% among films, against a bar of 2% and 22% for predicting no change", "least_change_taken_as_resolved": "4%"}, "mean coordination number": {"bar": "missed, with an error in a change of 13% (15% among films), against a bar of 10% and 69% for predicting no change", "least_change_taken_as_resolved": "17%"}}, "failed": {"refractive index": "an error in a change of 76%, against a bar of 3.5% and 18% for predicting no change"}}, "caution": "Some of these results are doubtful; see the notes after them.", "density_g_per_cm3": {"mean": 1.95, "standard_error": 0.0, "cells": 6}, "youngs_modulus_gpa": {"mean": 63.573, "standard_error": 1.213, "cells": 6}, "mean_coordination": {"mean": 3.726, "standard_error": 0.004, "cells": 6}, "mean_bond_length_angstrom": {"mean": 2.243, "standard_error": 0.002, "cells": 6}, "formation_energy_ev_per_atom": {"mean": -0.249, "standard_error": 0.008, "cells": 6}, "pressure_gpa": {"mean": 0.319, "standard_error": 0.197, "cells": 6}, "reuss_lower_bound_on_youngs_modulus_gpa": 58.527, "neighbours": {"H": {"Si": {"number": 1.011, "median_distance_angstrom": 1.489}}, "O": {"Si": {"number": 2.0, "median_distance_angstrom": 1.638}}, "Si": {"H": {"number": 0.389, "median_distance_angstrom": 1.489}, "O": {"number": 0.308, "median_distance_angstrom": 1.638}, "Si": {"number": 3.295, "median_distance_angstrom": 2.356}}}, "notes_on_the_results": {"known_limit": "A later test found that the cells of amorphous Si₆₅H₂₅O₁₀ at 1.950 g/cm³ (a packing of 87) have partly unmixed. On average, Si is 90% of the atoms in a cell's richer half and 44% in the other, where a random mix would give about 72% and 58%. The means over the cells may therefore depend on their size, and needn't be a uniform film's. ", "remarks": ["Cell 1 gave no response to a field. Its ε∞ was very uneven or far too large, as a level in the gap can make it, and is left out.", "Cell 2 gave no response to a field. Its ε∞ was very uneven or far too large, as a level in the gap can make it, and is left out.", "Cell 3 gave no response to a field. Its ε∞ was very uneven or far too large, as a level in the gap can make it, and is left out.", "Cell 4 gave no response to a field. Its ε∞ was very uneven or far too large, as a level in the gap can make it, and is left out.", "HSE06's highest filled and lowest empty levels at Γ, which may be a defect's, lie 1.38, 0.95, 0.64, 1.34 eV apart in the cells. It puts the six levels on each side of the gap 0.42 eV further apart, on average, than r²SCAN does."]}, "run_times": ["melt and quenches on learned NEPs in LAMMPS, and an anneal on PET-MAD-S 1.6, 6 runs (120 atoms): 5,298 to 7,808 s each on 4 vCPUs (AMD EPYC).", "r²SCAN+rVV10 relaxation in VASP, 6 runs (120 atoms): 608 to 2,032 s each on 16 vCPUs (AMD EPYC, Intel Xeon).", "r²SCAN response to a field in VASP, 4 runs (120 atoms): 1,730 to 2,915 s each on 16 vCPUs (AMD EPYC, Intel Xeon).", "r²SCAN+rVV10 force constants in VASP, 4 runs (120 atoms): 1,271 to 1,677 s each on 16 vCPUs (AMD EPYC).", "r²SCAN+rVV10 elastic constants in VASP, 6 runs (120 atoms): 1,620 to 2,264 s each on 16 vCPUs (AMD EPYC).", "HSE06 levels in VASP, 4 runs (120 atoms): 158 to 233 s each on 16 vCPUs (AMD EPYC).", "r²SCAN optical spectrum in VASP, 4 runs (120 atoms): 758 to 1,766 s each on 16 vCPUs (AMD EPYC).", "r²SCAN response to a field in VASP (again, by damped steps, as the Born charges had missed their sum rule), 2 runs (120 atoms): 3,604 to 7,161 s each on 16 vCPUs (AMD EPYC)."]}